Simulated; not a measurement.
{"formula": "Zn4B2S6O25", "space_group": "P-3", "property": "band gap", "method": {"name": "HSE06, without phonons or spin–orbit coupling, but for the values that name the coupling", "program": "dft"}, "values": {"band_gap_eV": 6.98, "gap_type": "direct", "valence_top_at": "Γ", "conduction_bottom_at": "Γ", "least_direct_gap_eV": 6.98, "band_gap_with_spin_orbit_eV": 6.97}, "structure": {"cell": {"a": 8.004, "c": 7.501}, "sites": [["Zn", "2d", "1/3", "2/3", 0.0418], ["Zn", "2d", "1/3", "2/3", 0.4501], ["B", "2c", 0, 0, 0.1797], ["S", "6g", 0.0402, 0.3514, 0.7479], ["O", "1a", 0, 0, 0], ["O", "6g", 0.0596, 0.8664, 0.2613], ["O", "6g", 0.1187, 0.6035, 0.2466], ["O", "6g", 0.1571, 0.4187, 0.9096], ["O", "6g", 0.1524, 0.4268, 0.5854]], "relaxed_in": "r²SCAN", "starting_structure": "a calculated one from the Open Quantum Materials Database"}, "ground_state": {"method": "r²SCAN", "program": "dft", "energy_above_hull_meV_per_atom": 0, "band_gap_eV": 5.62, "magnetic_order": "none"}, "notes_on_the_results": {"notes": ["The gap with spin–orbit coupling is HSE06's, less the 0.01 eV that the coupling takes from the gap in r²SCAN on this structure."], "on_the_method": {"known_error": "In our tests on 19 crystals other than halides to which it gave over 6 eV, HSE06 missed the measured gap, mostly an edge of absorption, by 0.65 eV on average, and was usually too narrow."}}, "run_times": {"this_property": ["HSE06 single point with band energies (37 atoms, 18 k-points, bands at 2 k-points): 40 s on 16 vCPUs (AMD EPYC).", "r²SCAN+SOC single point with band energies (37 atoms, 3×3×3 k-mesh, with a search for the band edges over many further k-points): 21 s on 16 vCPUs (AMD EPYC).", "Together these used 16 vCPU-minutes.", "Of these, the runs added for a study of the band edges with spin–orbit coupling (methods run: r²SCAN+SOC) used 5.6 vCPU-minutes.", "A calculation may also rest on runs that weren't added for it."]}}